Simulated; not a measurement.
{"formula": "Mn2FeGeC", "space_group": "C2/m", "property": "magnetocrystalline anisotropy and orbital moments", "method": {"name": "r²SCAN with spin–orbit coupling, in the projected form, by second variation, summed by tetrahedra, without the spins' canting", "program": "dft", "known_error": "On 20 ferromagnetic metals in our tests, given their measured structures and orders, it had the measured easy direction for 16 and the anisotropy constant within a factor of two for 10, but another order can reverse its sign. r²SCAN has no unique form for spins that can tilt. On 60 random magnets with small cells, in the DFT code but with smearing, older PAW data and coarser k-meshes, the spin–orbit part in its multicollinear form, which we trust less, differed from the projected form's by a median of 21%, and had the other sign for 6."}, "notes": ["These values belong to the calculated collinear order, which may well not be the real one, and another order would have others.", "An element's sites are numbered as they come in the structure.", "The remaining notes are on the crystal's structure and ground state.", "r²SCAN puts the magnetic metals Cr, Fe and Co too low in energy beside many of their compounds, so one that has been made can seem unstable, most of all where that element is among its competing phases.", "r²SCAN can give a metal moments that are too large, or that the real one lacks, and can choose the wrong order."], "values": {"anisotropy_constant_MJ_per_m3": 0.47, "anisotropy_energy_meV_per_magnetic_atom": 0.06, "easy_axis": "[−0.06 0 1]", "hard_axis": "[401]", "direction_is_clear_of_the_k_point_error": true, "orbital_moments_μB": {"spins along [−0.06 0 1]": {"Mn": 0.011, "Fe": 0.058}, "spins along b": {"Mn": 0.011, "Fe": 0.035}}}, "structure": {"cell": {"a": 5.681, "b": 5.62, "c": 3.851, "beta": 94.42}, "sites": [["Mn", "4e", 0.25, 0.25, 0], ["Fe", "2c", 0, 0, 0.5], ["Ge", "2d", 0, 0.5, 0.5], ["C", "2a", 0, 0, 0]], "relaxed_in": "r²SCAN", "starting_structure": "a calculated one from the Alexandria database"}, "ground_state": {"method": "r²SCAN", "program": "dft", "energy_above_hull_meV_per_atom": 69, "magnetic_order": "antiferromagnetic"}, "notes_on_the_results": {"notes": ["In the calculated order, spins are parallel out to 2.81 Å, and opposed in all of the Mn–Mn pairs at 2.84 Å and in all of the Fe–Mn pairs at 2.85 Å. The real crystal's pattern can be another.", "Spin–orbit coupling is added to the collinear state by second variation. In r²SCAN the spin moments within atomic spheres are Mn ±2.96, Fe ±2.41 μB. The magnetic atoms are taken to be those of Mn and Fe.", "The easiest direction is [−0.06 0 1]. Spins along b cost 0.060 meV per magnetic atom more, and along [401], the hardest, 0.129. The barrier between the first two is K = 0.47 MJ/m³, to within about 0.01 from the k-points and how they are summed.", "In meV per magnetic atom, the energy along b less that along [−0.06 0 1] is made of +0.121 from spin–orbit coupling in second variation with smearing, +0.000 from removing the smearing and −0.060 from the dipolar fields between the atoms (without a sample's shape). Half the change in each element's spin–orbit energy is Mn +0.103, Fe +0.020, Ge −0.001, C −0.001. That splits what two elements cause together equally between them, and would add up to the first part if second order were exact.", "Orbital moments are means over a site's atoms, projected on orthogonalised (Löwdin) atomic orbitals, in second variation, and positive where parallel to the atom's spin.", "The dipolar part is summed over the spin density of the run without spin–orbit coupling. It leaves out each atom's field on itself, taking an atom to be all the points that lie nearest to it. With touching spheres as the atoms, it would be −0.054 meV per magnetic atom, in place of −0.060.", "In its projected form, r²SCAN sees the spin density only along the direction that is being tested, so a tilt of the spins away from that direction has no exchange field. Symmetry lets the spins cant when they lie along some of these directions. The projected form leaves out the energy of that canting, which can exceed the whole anisotropy, and reverse its sign.", "The finest k-mesh has 2,688 points. The directions' energies are summed on it by tetrahedra, which have no smearing but converge more slowly with the k-mesh. The density, the spin and orbital moments and the elements' shares have a Gaussian smearing of 0.1 eV. The PAW data and the cutoff, of 561 eV, are the defaults of the DFT code.", "The anisotropy is for 0 K, and includes the dipolar energy. We haven't tested the orbital moments against measurements. The anisotropy belongs to the distorted crystal, and can be quite different in space group P4/mmm, with which the relaxation began.", "The remaining notes are on the crystal's structure and ground state.", "The crystal's relaxation began in space group P4/mmm with 5 atoms in the primitive cell, and didn't keep that symmetry."]}, "run_times": {"this_property": ["r²SCAN single point (10 atoms, 336 k-points, spin-polarised): 31 s on 4 vCPUs (Intel Xeon).", "NumPy and SciPy, dipolar sum over the spin density: 5 s on 4 vCPUs (Intel Xeon).", "r²SCAN single point with force-theorem magnetic anisotropy, continued from the converged state (10 atoms, 336 k-points, 2,688-point k-mesh for the non-self-consistent bands, spin-polarised): 7.6 min on 4 vCPUs (Intel Xeon).", "Together these used 33 vCPU-minutes."]}}